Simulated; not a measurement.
{"formula": "ScAlN2", "space_group": "Pmc2_1", "property": "point defect", "of": {"defect": "interstitial N"}, "method": {"name": "HSE06 supercell at one k-point, with the atoms held where r²SCAN left them after a search in PBEsol, and corrected for its size", "program": "VASP 6.6.1, with our DFT code for the band gap and the permittivities, and pydefect 0.10.1 for the correction", "known_error": "This sort of defect wasn't checked systematically, but donors' levels deeper than 0.1 eV were 0.3 eV from measured ones on average, and anion vacancies' 0.5 eV."}, "notes": ["Charges from +3 to −3 were calculated, in a supercell of 64 atoms whose images lie 9.9 Å apart. There, at one mean-value k-point, away from Γ, VASP relaxed 24 defect structures with PBEsol, and then, with r²SCAN, the best at each charge that the defect held. A relaxation stops, often at its first step in the second functional, once it is predicted to gain under 4 meV more in the first or 8 meV in the second, and that gain is counted. One that runs out of steps may have up to 50 meV left. The size correction (after Kumagai and Oba) uses a static permittivity of 9.8 to 15.4 by axis.", "Each charge's spin was chosen in PBEsol, at a k-point that splits degenerate levels, so a higher one may be the true one. Only its likeliest places were calculated, so a lower one may have been missed. Only the nearest neighbours are listed, so longer bonds may be left out.", "The remaining notes are on the crystal's structure and ground state.", "The gap in r²SCAN is typically 20 to 30% too narrow, by our tests."], "caution": "Some of these results are doubtful; see the notes after them.", "values": {"host_band_gap_eV": 4.22, "stable_charges": [2, 1, 0, -1, -3], "transition_levels": [{"charges": "+2/+1", "above_valence_band_eV": 0.55, "below_conduction_band_eV": 3.67}, {"charges": "+1/0", "above_valence_band_eV": 1.09, "below_conduction_band_eV": 3.14}, {"charges": "0/-1", "above_valence_band_eV": 1.78, "below_conduction_band_eV": 2.44}, {"charges": "-1/-3", "above_valence_band_eV": 3.69, "below_conduction_band_eV": 0.53}]}, "structure": {"cell": {"a": 3.323, "b": 5.904, "c": 4.952}, "sites": [["Sc", "2a", 0, 0.1755, 0], ["Al", "2b", 0.5, 0.3403, 0.4814], ["N", "2a", 0, 0.1831, 0.5643], ["N", "2b", 0.5, 0.3594, 0.1015]], "relaxed_in": "r²SCAN", "starting_structure": "an ordered model of a disordered alloy, made by putting other elements into a structure from the Materials Project or the Crystallography Open Database and relaxing it with the learned potential PET-OMat"}, "ground_state": {"method": "r²SCAN", "program": "our DFT code", "energy_above_hull_meV_per_atom": 197, "magnetic_order": "none"}, "notes_on_the_results": {"notes": ["VASP then ran HSE06 on eight of the defect's structures and on the perfect cell, with the atoms held. Those are the states that were stable in r²SCAN or might become so, and the hybrid hasn't tested any other charge. The valence-band top is the perfect cell's highest level, moved by r²SCAN's step from its k-point to the true top, and the gap of 4.2 eV is HSE06's by our DFT code.", "As the Fermi level rises through the gap, the defect's charge goes from +2 to +1, then 0, then −1, then −3. (+2/+1) lies 0.55 eV above the valence-band top and 3.67 eV below the conduction-band bottom. (+1/0) lies 1.09 eV above the valence-band top and 3.14 eV below the conduction-band bottom. (0/−1) lies 1.78 eV above the valence-band top and 2.44 eV below the conduction-band bottom. (−1/−3) lies 3.69 eV above the valence-band top and 0.53 eV below the conduction-band bottom. It takes more than one electron at once (negative U), and there the charge −2 lies 0.92 eV higher.", "Counting from the valence-band top, the study from r²SCAN's energies, in the same gap, has (+2/+1) at 0.66 eV; (+1/0) at 1.08 eV; (0/−1) at 1.79 eV; (−1/−3) at 3.60 eV.", "At a charge of −3, it has 2 Al at 1.99 to 2.32 Å and 4 Sc at 2.11 to 2.20 Å. At a charge of −1, it has 1 N at 1.49 Å, and one N atom has moved 0.8 Å away from it. At a charge of 0, with one unpaired electron and 74% of the atoms' spin on two N, it has 1 N at 1.38 Å, and one N atom has moved 0.7 Å away from it. At a charge of +1, it has 1 N at 1.29 Å. At a charge of +2, with one unpaired electron and 77% of the atoms' spin on two N, it has 1 N at 1.20 Å.", "At a charge of +1, HSE06 leaves a force of 2.0 eV/Å, net of any in the perfect cell, on an atom, so that state might gain up to some tenths of an eV by relaxing.", "HSE06 often makes so wide a gap too narrow, by a few tenths of an eV or, in the widest, by over 2 eV, so levels may lie further from one edge or both than is given, and one just inside the true gap may be missed.", "The remaining notes are on the crystal's structure and ground state.", "Another structure of this formula, one from the Materials Project in space group Pna2_1, lies 20 meV per atom below the crystal."]}, "run_times": {"this_property": ["Our DFT code, r²SCAN single point (8 atoms, 90 k-points): 6 s on 4 vCPUs (Intel Xeon).", "Our DFT code, HSE06 single point with band energies (8 atoms, 64 k-points, bands at 2 k-points): 16 s on 16 vCPUs (AMD EPYC).", "Our DFT code, r²SCAN single point with band energies (8 atoms, 250 k-points, bands at 4 k-points): 10 s on 4 vCPUs (Intel Xeon).", "Our DFT code, r²SCAN DFPT Γ-point phonons, permittivity and Born charges with their ground state (8 atoms, 90 k-points, further k-points of its own for the field's response): 10 s on 16 vCPUs (AMD EPYC).", "pydefect, finite-size charge corrections, 41 runs: 2 to 4 s each on 4 vCPUs, summing to 94 s.", "Its runs, timed or not, include those on the perfect crystal, and the semilocal search for the defect's structures."]}}